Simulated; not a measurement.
{"formula": "CuBr2", "space_group": "C2/m", "property": "magnetic ground state among collinear orders", "method": {"name": "r²SCAN+U+rVV10 (U = 3 eV on Cu)", "program": "dft", "known_error": "It can choose the wrong order, or give one to a crystal that really has none, and on three antiferromagnets of divalent Cu in our tests, r²SCAN with a U made the strongest coupling 1.3 to 1.9 times the measured one. Its competing phases and elements may have used one too. Put on one zero, their energies agreed within 0.13 meV per atom in nine of ten, but about one magnetic run in fifty ended in another state."}, "notes": ["The moments are spins alone, and a site's is that within a sphere whose radius is about 0.4 of its atom's shortest bond.", "In our tests on five chlorides and bromides, the gap in r²SCAN with a U was up to 1.5 eV too narrow."], "caution": "Some of these results are doubtful; see the notes after them.", "values": {"magnetic_order": "antiferromagnetic", "kind_of_order_is_decided_in_this_method": true, "net_moment_μB_per_formula_unit": 0.0, "site_moments_μB": {"Cu": [0.47, -0.47], "Br": [0.17, -0.17, 0.0]}, "list_of_orders": [{"order": "the ground state's order (spins opposed in half of the Cu–Cu pairs at 3.51 Å, 3/4 at 3.93 Å and 1/4 at 6.36 Å)", "energy_meV_per_magnetic_atom": -21}, {"order": "spins opposed in half of the Cu–Cu pairs at 3.51 Å, 3/4 at 3.93 Å and 3/4 at 6.36 Å", "energy_meV_per_magnetic_atom": -20}, {"order": "spins opposed in half of the Cu–Cu pairs at 3.51 Å, 1/4 at 3.93 Å and 3/4 at 6.36 Å", "energy_meV_per_magnetic_atom": -19.9}, {"order": "spins opposed in none of the Cu–Cu pairs at 3.51 Å, none at 3.93 Å and all at 6.36 Å", "energy_meV_per_magnetic_atom": -9.5}, {"order": "parallel spins", "energy_meV_per_magnetic_atom": 0}, {"order": "spins opposed in all of the Cu–Cu pairs at 3.51 Å, half at 3.93 Å and half at 6.36 Å", "energy_meV_per_magnetic_atom": 7.6}]}, "structure": {"cell": {"a": 7.066, "b": 3.479, "c": 6.967, "beta": 118.8}, "sites": [["Cu", "2a", 0, 0, 0], ["Br", "4i", 0.269, 0, 0.7595]], "relaxed_in": "r²SCAN+U+rVV10 (U = 3 eV on Cu)", "starting_structure": "a measured one from the Crystallography Open Database"}, "measured": ["The measured magnetic order is antiferromagnetic, in a helix that runs along the 3.47 Å axis, at 1.8 K, by neutron diffraction, on a powder (Zhao et al., arXiv:1205.5318, 2012).", "The measured ordered moment of its Cu atoms is 0.39 μB, at 1.8 K, by neutron diffraction, on a powder (Zhao et al., arXiv:1205.5318, 2012).", "A real order can be non-collinear, or repeat over a longer distance than any of the few arrangements that are calculated.", "An ordered moment that is measured by neutrons includes the orbital part, and in an antiferromagnet is lowered by zero-point fluctuations of the spins, while a calculated one is the spin within a sphere."], "ground_state": {"method": "r²SCAN+U+rVV10", "program": "dft", "energy_above_hull_meV_per_atom": 0}, "notes_on_the_results": {"notes": ["By their coarse meshes of k-points, the list's energies can be several meV off.", "Learned potentials relaxed some other structures of this formula and put them higher, and DFT didn't calculate them, so one may still be lower.", "Spins are opposed in half of the Cu–Cu pairs at 3.48 Å and in 3/4 at 3.94 Å.", "This is the lowest state found from 11 collinear starts. The list's distances and energies, per Cu, are from rougher runs with fewer k-points, on the structure relaxed from parallel spins. With the two compared states relaxed and with the full k-points, this state lies 24 meV per Cu below parallel spins. The list leaves out further states, from −8.8 up.", "By our own fit to the orders' energies, the couplings compete. So a non-collinear order, which this search leaves out, may be lower.", "In its magnetic order, a distortion strains the crystal by up to 0.2% and shifts atoms by up to 0.01 Å, which is averaged out in the structure that is given. Before that averaging, Cu has 6 Br (4 at 2.42 to 2.43 and 2 at 3.07 to 3.10 Å).", "The electrons with a U may settle in several states, and this is the lowest that a search found in this cell."]}}